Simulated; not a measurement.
{"material": "amorphous SiO₂/largely crystalline HfO₂ with an oxide layer of 50% Al and 50% Dy, at 3.6×10¹⁴ cations/cm²", "family": "thinner and thicker dipole layers between amorphous silica and largely crystalline hafnia", "design": {"dopant": "Al", "codopant": "Dy", "share": 50, "cations": 4}, "added_cations_1e14_per_cm2": {"Al": 1.81, "Dy": 1.81}, "method": "Learned potentials made this structure. NEP89 quenched the two films, and PET-MAD relaxed them, and then, with every mass set to 25 u, melted the middle of the stack at 5000 K, held it at 3200 K for 4.5 ps, cooled it to 1400 K in 9 ps and then to 100 K, and relaxed it. r²SCAN in our DFT code at 500 eV (PAW, Γ point, dipole correction) then relaxed it for up to 12 steps, towards 0.12 eV/Å. Atoms tagged 0 stayed where the potentials put them, and those tagged 2 moved as one body. The undoped stacks' and crystalline oxides' values were calculated beforehand in our DFT code, with the same PAW files. A threshold shift is the vacuum step of a blank, which is the same stack with a layer of HfO₂, less this stack's. The learned potential is poor for open 4f shells, so it melted Y in place of Dy, and only the DFT relaxation tells the two apart. There Dy is trivalent, with its 4f electrons held in the core, so their levels are left out of the gap. The blank's layer has as many cations as this one. What HSE06 adds to the blank is taken from a blank with eight. No cell was tested for whether bonds still join the silica to the hafnia.", "check_against_measurements": "At this dose the method failed its check. With La, Al and Y, mean shifts from the blank were 0.165 V off, where predicting no shift gives 0.166, though the three came out in the measured order. From the stack with no layer, which wasn't the check's zero, they were 0.05 V off. The measured values were interpolated or scaled from other doses, and the other elements and quantities are unchecked at this one. Measured with Al alone, in other stacks: +40 mV for each 10¹⁴/cm² (Suarez-Segovia et al., IEEE Electron Device Letters), and +0.12 V for 0.56 nm of its oxide (Zheng et al., IEEE Transactions on Electron Devices, 2022). Measured with Dy alone, in other stacks: about −0.25 V from a 1 nm cap, of which an unknown share reached the interface (Van Elshocht et al., Journal of Vacuum Science and Technology B 27, 209, 2009).", "limits": "There is no silicon channel, gate metal or fixed charge, and the layer was put at the interface by hand. The potentials have no explicit long-range electrostatics. PET-MAD's energies favour large dipoles more than r²SCAN's do, so it probably exaggerates differences between layers. The slab's free faces can set its gap. The melt's height is fixed by an assumed volume for each oxide, which the added thickness mostly repeats.", "note": "This is one small glass. Its step scatters from glass to glass by 0.6 to 1.2 V, depending on the layer, so only the mean of many is a prediction. A state's shares are as our DFT code divides it among the atoms, and another division would give other shares.", "caution": "Some of these results are doubtful; see the notes after them.", "zero_of_the_shifts": "The blank only adds HfO₂ to HfO₂, which should shift nothing, yet its vacuum step lies 0.21 ± 0.05 V from that of the stack with no layer, for an unknown cause. So the zero of these shifts is unsure by about that much, and those from the blank were mostly more negative than the measured ones. This layer's mean shift is negative from the blank and positive from the stack with no layer, so the calculation doesn't show which way it moves a threshold.", "threshold_shift_of_all_cells_V": {"mean": -0.112, "standard_error": 0.088, "cells": 124, "mean_from_the_stack_with_no_layer": 0.103}, "r2SCAN": {"vacuum_step_hafnia_less_silica_eV": -1.834, "slab_gap_eV": 4.13, "highest_filled_state_shares": {"O": 0.94, "Si": 0.01, "Hf": 0.0, "Dy": 0.03, "Al": 0.02}, "lowest_empty_state_shares": {"O": 0.4, "Si": 0.0, "Hf": 0.6, "Dy": 0.0, "Al": 0.0}, "threshold_shift_V": 0.847, "largest_force_left_eV_per_angstrom": 0.055, "dopants": {"Al": {"effective_coordination_number": 3.36, "oxygen_bond_angstrom": 1.733, "share_of_its_oxygens_on_Si": 0.71, "share_of_its_oxygens_on_Hf": 0.29}, "Dy": {"effective_coordination_number": 5.22, "oxygen_bond_angstrom": 2.272, "share_of_its_oxygens_on_Si": 0.1, "share_of_its_oxygens_on_Hf": 0.9}}, "Si_O_Si_bridges": 43, "oxygens_on_one_Si": 10, "O_O_bonds": 0}, "structure_from_the_learned_potentials": {"cell_angstrom": [10.5, 10.5, 28.0], "elements": "O O Si O O O O O O Si Si O Si Si Si O O O Si O O O Si O O O Si Si O O Si O O O Si O Si O O Si O O O O O Si O Si O Si Si O O Si Si Si O O O O O Si O O O O Si Si O O O O Hf Hf O Hf O O Hf O Hf O O Hf Hf O Hf O Hf O O O O O O Hf O O O O O Hf O Hf O O Hf Hf O O Hf O O O O O O O O O Hf O O O O Hf O O Hf Hf Hf O O Hf O Hf Hf O O O O O Hf O O O Dy Al O O O Al O Dy", "tags": "1000010001111101010001000001111010010001110111011001110010010001001010101112121211112221212222111111221111212121222121221211221211112222222211221111111111", "positions_angstrom": [[6.717, 6.564, 11.518], [2.27, 1.735, 8.495], [4.449, 5.534, 6.297], [8.019, 7.15, 5.305], [8.524, 3.012, 6.529], [0.408, 4.625, 10.621], [5.318, 6.712, 5.556], [0.569, 9.319, 8.745], [6.514, 10.289, 7.795], [2.64, 0.704, 9.694], [3.279, 6.567, 11.948], [5.912, 8.557, 9.872], [0.392, 2.041, 14.31], [10.492, 0.936, 11.421], [6.81, 8.898, 8.612], [6.817, 1.453, 14.129], [5.598, 1.404, 5.932], [8.338, 9.026, 9.228], [6.651, 0.181, 6.197], [6.735, 7.722, 7.503], [9.37, 0.597, 7.948], [3.1, 2.984, 12.63], [8.494, 4.187, 7.642], [1.124, 5.967, 8.42], [9.398, 8.479, 6.996], [2.342, 7.92, 7.274], [1.857, 1.486, 6.907], [9.607, 3.732, 10.283], [3.75, 1.078, 10.776], [2.262, 7.135, 13.064], [6.229, 2.78, 13.394], [7.057, 4.287, 8.342], [5.598, 4.484, 10.313], [2.818, 5.676, 6.203], [5.484, 4.293, 8.687], [1.078, 4.944, 16.794], [4.62, 2.615, 6.43], [8.17, 0.663, 5.76], [8.886, 5.684, 7.226], [5.875, 7.973, 11.378], [0.54, 1.339, 12.895], [6.316, 9.132, 12.414], [1.88, 10.378, 6.675], [4.306, 7.752, 11.635], [9.668, 2.242, 10.913], [0.981, 6.04, 10.056], [4.791, 5.529, 7.893], [3.768, 4.16, 13.575], [3.996, 0.679, 13.555], [1.972, 9.331, 7.909], [1.638, 6.504, 6.954], [8.291, 4.566, 10.725], [0.04, 3.606, 14.415], [6.837, 4.925, 11.343], [9.27, 1.555, 6.625], [6.573, 7.714, 5.883], [0.078, 7.253, 10.631], [0.367, 1.914, 6.348], [4.869, 4.063, 5.698], [5.55, 2.142, 12.056], [4.868, 2.918, 8.031], [9.285, 6.987, 6.343], [3.149, 9.836, 8.901], [6.929, 4.144, 12.798], [9.59, 3.572, 8.67], [6.321, 9.27, 5.41], [4.013, 1.683, 12.24], [9.541, 9.507, 8.252], [1.307, 0.622, 10.568], [3.066, 2.214, 6.11], [2.501, 6.134, 10.617], [0.346, 6.641, 5.952], [4.845, 5.176, 18.329], [10.264, 6.545, 17.279], [0.062, 8.172, 18.613], [3.151, 0.669, 21.158], [6.268, 0.652, 19.041], [8.4, 9.761, 20.679], [4.836, 1.978, 18.369], [6.649, 7.356, 22.693], [5.944, 10.067, 14.089], [1.893, 2.177, 15.132], [10.188, 5.383, 18.998], [8.1, 4.382, 18.513], [10.15, 5.917, 21.169], [3.146, 4.543, 22.643], [8.404, 3.252, 22.266], [7.155, 8.952, 15.079], [4.902, 8.504, 22.263], [5.03, 6.157, 16.691], [1.402, 7.033, 20.877], [4.899, 1.788, 20.872], [4.901, 7.035, 20.875], [3.148, 9.793, 22.626], [9.995, 1.095, 15.25], [8.69, 9.225, 18.499], [8.914, 7.965, 16.81], [8.694, 10.436, 17.045], [9.634, 8.114, 13.396], [6.662, 8.558, 18.181], [10.149, 7.355, 22.692], [3.151, 5.916, 21.169], [3.334, 0.565, 19.111], [1.643, 4.24, 18.62], [1.504, 0.047, 16.932], [10.197, 0.237, 19.061], [6.65, 5.919, 21.166], [10.093, 1.408, 17.34], [10.154, 2.102, 22.686], [8.788, 2.738, 17.807], [8.401, 8.507, 22.264], [3.296, 8.546, 18.221], [8.406, 4.511, 20.686], [1.405, 1.787, 20.867], [1.396, 9.758, 20.679], [6.165, 3.491, 18.183], [6.653, 9.799, 22.635], [4.206, 9.092, 15.098], [4.906, 9.76, 20.68], [10.155, 4.545, 22.644], [1.624, 9.52, 18.608], [3.151, 2.099, 22.693], [6.651, 5.843, 19.07], [8.472, 5.526, 16.924], [4.896, 4.509, 20.687], [4.9, 3.252, 22.268], [2.791, 4.829, 14.657], [6.651, 4.546, 22.637], [4.971, 9.547, 18.553], [2.965, 0.388, 15.452], [2.523, 7.896, 14.821], [3.06, 5.775, 19.088], [8.399, 7.036, 20.875], [10.152, 0.668, 21.159], [6.65, 2.105, 22.689], [1.401, 8.502, 22.264], [6.65, 0.67, 21.161], [3.153, 7.353, 22.695], [10.15, 9.797, 22.634], [8.402, 1.787, 20.873], [0.955, 7.525, 15.956], [1.035, 2.503, 18.151], [1.403, 3.251, 22.265], [1.401, 4.507, 20.684], [4.557, 0.63, 16.867], [9.671, 10.069, 11.445], [9.68, 9.266, 15.12], [1.452, 4.036, 15.353], [4.185, 5.372, 12.586], [3.541, 3.494, 18.06], [5.031, 3.441, 14.324], [9.935, 8.385, 11.762], [1.695, 9.627, 14.515], [6.887, 7.182, 16.386]]}, "structure_after_r2SCAN": {"cell_angstrom": [10.5, 10.5, 28.0], "elements": "O O Si O O O O O O Si Si O Si Si Si O O O Si O O O Si O O O Si Si O O Si O O O Si O Si O O Si O O O O O Si O Si O Si Si O O Si Si Si O O O O O Si O O O O Si Si O O O O Hf Hf O Hf O O Hf O Hf O O Hf Hf O Hf O Hf O O O O O O Hf O O O O O Hf O Hf O O Hf Hf O O Hf O O O O O O O O O Hf O O O O Hf O O Hf Hf Hf O O Hf O Hf Hf O O O O O Hf O O O Dy Al O O O Al O Dy", "tags": "1000010001111101010001000001111010010001110111011001110010010001001010101112121211112221212222111111221111212121222121221211221211112222222211221111111111", "positions_angstrom": [[6.684, 6.542, 11.553], [2.27, 1.735, 8.495], [4.449, 5.534, 6.297], [8.019, 7.15, 5.305], [8.524, 3.012, 6.529], [0.397, 4.615, 10.625], [5.318, 6.712, 5.556], [0.569, 9.319, 8.745], [6.514, 10.289, 7.795], [2.617, 0.697, 9.692], [3.259, 6.545, 11.918], [5.923, 8.542, 9.876], [0.329, 2.005, 14.301], [10.466, 0.938, 11.409], [6.81, 8.898, 8.612], [6.746, 1.416, 14.161], [5.598, 1.404, 5.932], [8.338, 9.027, 9.226], [6.651, 0.181, 6.197], [6.735, 7.722, 7.503], [9.37, 0.597, 7.948], [3.068, 2.985, 12.639], [8.494, 4.187, 7.642], [1.124, 5.967, 8.42], [9.398, 8.479, 6.996], [2.342, 7.92, 7.274], [1.857, 1.486, 6.907], [9.592, 3.732, 10.283], [3.701, 1.056, 10.803], [2.204, 7.11, 13.002], [6.199, 2.742, 13.396], [7.057, 4.287, 8.342], [5.589, 4.472, 10.314], [2.818, 5.676, 6.203], [5.484, 4.293, 8.687], [1.02, 4.861, 16.789], [4.62, 2.615, 6.43], [8.17, 0.663, 5.76], [8.886, 5.684, 7.226], [5.849, 7.954, 11.378], [0.534, 1.344, 12.876], [6.248, 9.109, 12.439], [1.88, 10.378, 6.675], [4.275, 7.73, 11.594], [9.626, 2.243, 10.922], [0.982, 6.023, 10.05], [4.791, 5.529, 7.893], [3.74, 4.16, 13.574], [3.917, 0.665, 13.579], [1.972, 9.331, 7.909], [1.638, 6.504, 6.954], [8.29, 4.594, 10.711], [-0.022, 3.569, 14.413], [6.831, 4.909, 11.334], [9.27, 1.555, 6.625], [6.573, 7.714, 5.883], [0.104, 7.254, 10.626], [0.367, 1.914, 6.348], [4.869, 4.063, 5.698], [5.495, 2.101, 12.079], [4.868, 2.918, 8.031], [9.285, 6.987, 6.343], [3.149, 9.836, 8.901], [6.932, 4.061, 12.748], [9.59, 3.572, 8.67], [6.321, 9.27, 5.41], [3.956, 1.664, 12.261], [9.541, 9.507, 8.252], [1.265, 0.631, 10.536], [3.066, 2.214, 6.11], [2.512, 6.075, 10.589], [0.346, 6.641, 5.952], [4.777, 5.037, 18.309], [10.189, 6.461, 17.258], [-0.01, 8.066, 18.595], [3.073, 0.508, 21.145], [6.189, 0.508, 19.028], [8.322, 9.6, 20.666], [4.786, 1.857, 18.345], [6.571, 7.195, 22.68], [5.859, 10.023, 14.117], [1.826, 2.137, 15.145], [10.108, 5.273, 18.979], [8.04, 4.29, 18.49], [10.072, 5.756, 21.156], [3.068, 4.381, 22.63], [8.326, 3.091, 22.253], [7.057, 8.897, 15.095], [4.824, 8.342, 22.25], [4.966, 6.046, 16.698], [1.324, 6.872, 20.864], [4.821, 1.626, 20.86], [4.823, 6.874, 20.862], [3.07, 9.632, 22.613], [9.943, 1.031, 15.221], [8.604, 9.137, 18.468], [8.845, 7.895, 16.79], [8.617, 10.362, 17.03], [9.583, 8.073, 13.371], [6.583, 8.446, 18.161], [10.071, 7.194, 22.679], [3.073, 5.755, 21.156], [3.257, 0.412, 19.094], [1.567, 4.127, 18.601], [1.401, -0.07, 16.899], [10.122, 0.13, 19.042], [6.572, 5.758, 21.154], [10.029, 1.318, 17.322], [10.076, 1.941, 22.673], [8.736, 2.655, 17.786], [8.323, 8.345, 22.251], [3.202, 8.426, 18.18], [8.328, 4.35, 20.674], [1.327, 1.625, 20.854], [1.318, 9.597, 20.666], [6.11, 3.362, 18.161], [6.575, 9.637, 22.622], [4.095, 9.02, 15.069], [4.828, 9.598, 20.667], [10.077, 4.384, 22.631], [1.548, 9.421, 18.589], [3.072, 1.938, 22.68], [6.571, 5.711, 19.063], [8.394, 5.454, 16.912], [4.818, 4.348, 20.674], [4.822, 3.091, 22.255], [2.744, 4.81, 14.652], [6.573, 4.384, 22.624], [4.876, 9.42, 18.53], [2.86, 0.313, 15.436], [2.422, 7.832, 14.775], [2.995, 5.638, 19.079], [8.321, 6.874, 20.862], [10.074, 0.506, 21.147], [6.572, 1.944, 22.676], [1.323, 8.341, 22.251], [6.572, 0.509, 21.148], [3.075, 7.192, 22.682], [10.072, 9.635, 22.622], [8.324, 1.625, 20.86], [0.845, 7.439, 15.899], [0.975, 2.38, 18.167], [1.325, 3.09, 22.252], [1.323, 4.346, 20.671], [4.476, 0.522, 16.839], [9.666, 10.057, 11.455], [9.651, 9.189, 15.118], [1.402, 3.998, 15.325], [4.168, 5.377, 12.601], [3.472, 3.361, 18.053], [5.019, 3.463, 14.311], [9.943, 8.372, 11.755], [1.595, 9.563, 14.477], [6.821, 7.1, 16.374]]}, "notes_on_the_results": {"known_limit": "Where our DFT code holds a lanthanide's 4f shell in the core, it uses pslibrary's PAW files with an added f projector. That projector was set by agreement with VASP, so a repeat in VASP isn't wholly independent. "}, "run_times": ["melt and quench of 2 cells with the learned potential PET-MAD, 64 runs (154 atoms): 1,965 to 4,939 s each on 4 vCPUs (AMD EPYC, Intel Xeon).", "r²SCAN relaxation in our DFT code, 126 runs (154 atoms): 100 to 594 s each on 16 vCPUs (AMD EPYC, Intel Xeon).", "HSE06 single point in our DFT code, 4 runs (154 atoms): 413 to 609 s each on 16 vCPUs (AMD EPYC)."]}